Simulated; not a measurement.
{"formula": "Ta2O5", "space_group": "C2", "property": "Seebeck coefficient against doping and temperature", "of": {"carriers": "holes"}, "method": {"name": "Boltzmann equation at a constant relaxation time, on r²SCAN's bands with spin–orbit coupling", "program": "The DFT code and BoltzTraP2 26.3.1"}, "notes": ["BoltzTraP2 interpolated the bands from 453 k-points that symmetry leaves distinct, and misses further points near the edges by about 1 meV.", "Each mass is that of one parabolic band with as many holes and the same conductivity or Seebeck coefficient.", "The values without an axis are for grains of all orientations side by side. In so low a symmetry the axes are the conductivity's principal ones, which are found anew at each doping and temperature.", "While one sign of carrier conducts, the coefficient depends on how the relaxation time changes with energy, and not on its length. The second set of values has scattering in proportion to the density of states, which in doped crystals missed measurements by more, nearly always falling short, and sometimes had the wrong sign.", "Doping only moves the Fermi level in the static crystal's bands, which is crude at 10²¹ per cm³. Phonon drag and polarons are left out, and whether the crystal can be so doped or so heated isn't calculated.", "The remaining notes are on the crystal's structure and ground state.", "The gap in r²SCAN is typically 20 to 30% too narrow, by our tests."], "caution": "Some of these results are doubtful; see the notes after them.", "values": {"net_doping_per_cm3": [1e+18, 1e+19, 1e+20, 1e+21], "seebeck_coefficient_microvolt_per_K": {"300 K": [563, 366, 184, 82], "600 K": [692, 495, 304, 152], "900 K": [773, 575, 379, 202]}, "seebeck_coefficient_with_scattering_by_density_of_states_microvolt_per_K": {"300 K": [498, 302, 120, 4], "600 K": [593, 395, 202, 46], "900 K": [663, 465, 269, 95]}, "seebeck_coefficient_by_axis_microvolt_per_K": {"best conducting": {"300 K": [561, 364, 181, 76], "600 K": [685, 487, 296, 146], "900 K": [766, 568, 372, 196]}, "second": {"300 K": [560, 364, 182, 114], "600 K": [692, 494, 304, 177], "900 K": [779, 581, 386, 218]}, "third": {"300 K": [585, 389, 216, 83], "600 K": [741, 543, 350, 155], "900 K": [803, 604, 407, 212]}}, "conductivity_over_relaxation_time_1e18_per_ohm_m_s": {"300 K": [0.026, 0.26, 2.5, 19], "600 K": [0.021, 0.21, 2.1, 17], "900 K": [0.016, 0.16, 1.6, 14]}, "conductivity_over_relaxation_time_by_axis_1e18_per_ohm_m_s": {"best conducting": {"300 K": [0.06, 0.6, 5.8, 41], "600 K": [0.047, 0.47, 4.5, 36], "900 K": [0.035, 0.35, 3.4, 30]}, "second": {"300 K": [0.012, 0.12, 1.1, 8.6], "600 K": [0.0094, 0.094, 0.91, 7.8], "900 K": [0.0074, 0.073, 0.72, 6.6]}, "third": {"300 K": [0.0065, 0.065, 0.66, 8.5], "600 K": [0.0073, 0.073, 0.74, 7.5], "900 K": [0.0068, 0.068, 0.68, 6.4]}}, "fermi_level_below_the_valence_band_top_eV": {"300 K": [-0.1, -0.04, 0.03, 0.16], "600 K": [-0.28, -0.16, -0.03, 0.12], "900 K": [-0.49, -0.31, -0.13, 0.07]}, "conductivity_mass_in_electron_masses": {"300 K": [1.1, 1.1, 1.1, 1.4], "600 K": [1.3, 1.3, 1.4, 1.7], "900 K": [1.7, 1.7, 1.8, 2.0]}, "seebeck_mass_in_electron_masses": {"300 K": [1.7, 1.7, 1.8, 2.9], "600 K": [2.3, 2.3, 2.4, 3.1], "900 K": [2.9, 2.9, 2.9, 3.3]}, "highest_power_factor_over_relaxation_time_1e10_W_per_m_K2_s": {"300 K": 13, "600 K": 39, "900 K": 58}, "doping_at_that_power_factor_per_cm3": {"300 K": 1e+21, "600 K": 1e+21, "900 K": 1e+21}, "seebeck_coefficient_at_that_power_factor_microvolt_per_K": {"300 K": 82, "600 K": 152, "900 K": 202}, "with_a_coefficient_of_at_least_100_microvolt_per_K": {"highest_power_factor_over_relaxation_time_1e10_W_per_m_K2_s": {"300 K": 12}, "doping_at_that_power_factor_per_cm3": {"300 K": 5e+20}, "seebeck_coefficient_at_that_power_factor_microvolt_per_K": {"300 K": 101}}, "gap_of_these_bands_eV": 2.87}, "structure": {"cell": {"a": 6.028, "b": 5.129, "c": 5.768, "beta": 118.21}, "sites": [["Ta", "4c", 0.1906, 0, 0.7938], ["O", "2a", 0, 0.7608, 0], ["O", "4c", 0.0751, 0.3295, 0.8522], ["O", "4c", 0.1751, 0.9763, 0.4597]], "relaxed_in": "r²SCAN", "starting_structure": "a calculated one from the Materials Project"}, "ground_state": {"method": "r²SCAN", "program": "dft", "energy_above_hull_meV_per_atom": 413, "magnetic_order": "none"}, "notes_on_the_results": {"notes": ["The bands have a gap of 2.87 eV, against a gap of 2.87 eV without spin–orbit coupling.", "Within 0.3 eV of their top, the valence bands have maxima at Γ (one valley) and at the zone-boundary point k = (1, 0, −0.5) (one valley, 0.12 eV lower). Here k is in the reciprocal axes of the conventional cell. Valleys with a barrier of under 15 meV between them count as one.", "The highest power factor is sought among the dopings of 10¹⁷ to 10²¹ per cm³ that give the coefficient the carriers' own sign, and leave the Fermi level within 0.5 eV of the gap. At 300, 600 and 900 K it is still rising at one of those limits. At 300 K its coefficient is under 100 μV/K in size, so the carriers' own conduction of heat would leave a poor thermoelectric.", "The remaining notes are on the crystal's structure and ground state.", "The crystal lies 413 meV per atom above another structure of this formula, one built by analogy with a form of Nb₂O₅, in space group C2/c."], "on_the_method": {"known_error": "In our only tests with gaps over 1 eV in r²SCAN, on three oxides and TiCoSb, whose gaps reach 2.2 eV, it fell short of all 14 measured coefficients, typically by a third."}}, "run_times": {"this_property": ["r²SCAN+SOC single point with band energies, 3 runs (7 atoms, 128 k-points): from 11 s (bands at 105 k-points) to 18 s (bands at 249 k-points) on 16 vCPUs (AMD EPYC), summing to 41 s.", "BoltzTraP2, band interpolation and Boltzmann transport (7 atoms, 12 bands, 453 irreducible k-points): 21 s on 4 vCPUs (AMD EPYC).", "BoltzTraP2, band interpolation and search for valleys (7 atoms, 12 bands, 453 irreducible k-points): 11 s on 4 vCPUs (AMD EPYC).", "Together these used 13 vCPU-minutes."]}}